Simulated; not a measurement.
{"formula": "Ca3V2O8", "space_group": "R-3m", "property": "Seebeck coefficient against doping and temperature", "of": {"carriers": "electrons"}, "method": {"name": "Boltzmann equation at a constant relaxation time, on HSE06's bands with spin–orbit coupling, as our own script fitted them to its levels and r²SCAN's", "program": "The DFT code and BoltzTraP2 26.3.1", "known_error": "In our only tests with gaps over 1 eV in r²SCAN, on three oxides and TiCoSb, whose gaps reach 2.2 eV, it fell short of all 14 measured coefficients, typically by a third."}, "notes": ["BoltzTraP2 interpolated the bands from 131 k-points that symmetry leaves distinct, and misses further points near the edges by about 1 meV.", "Each mass is that of one parabolic band with as many electrons and the same conductivity or Seebeck coefficient.", "The values without an axis are for grains of all orientations side by side.", "While one sign of carrier conducts, the coefficient depends on how the relaxation time changes with energy, and not on its length. The second set of values has scattering in proportion to the density of states, which in doped crystals missed measurements by more, nearly always falling short, and sometimes had the wrong sign.", "Doping only moves the Fermi level in the static crystal's bands, which is crude at 10²¹ per cm³. Phonon drag and polarons are left out, and whether the crystal can be so doped or so heated isn't calculated.", "The remaining notes are on the crystal's structure and ground state.", "In our tests on thirteen oxides of pentavalent V, the gap in r²SCAN was from 13% narrower than the measured one to 30% wider, and more often wider."], "caution": "Some of these results are doubtful; see the notes after them.", "structure": {"cell": {"a": 5.523, "c": 18.821}, "sites": [["Ca", "3a", 0, 0, 0], ["Ca", "6c", 0, 0, 0.1962], ["V", "6c", 0, 0, 0.4038], ["O", "6c", 0, 0, 0.3145], ["O", "18h", 0.1642, 0.8358, 0.1005]], "relaxed_in": "r²SCAN", "starting_structure": "a calculated one from the Materials Project"}, "values": {"net_doping_per_cm3": [1e+18, 1e+19, 1e+20, 1e+21], "seebeck_coefficient_microvolt_per_K": {"300 K": [-684, -485, -290, -114], "600 K": [-760, -561, -364, -170], "900 K": [-803, -604, -406, -210]}, "seebeck_coefficient_with_scattering_by_density_of_states_microvolt_per_K": {"300 K": [-625, -428, -235, -67], "600 K": [-707, -509, -312, -120], "900 K": [-754, -556, -358, -161]}, "seebeck_coefficient_by_axis_microvolt_per_K": {"a": {"300 K": [-683, -485, -290, -113], "600 K": [-758, -560, -362, -168], "900 K": [-804, -605, -407, -212]}, "c": {"300 K": [-684, -486, -291, -117], "600 K": [-763, -565, -367, -174], "900 K": [-800, -602, -404, -206]}}, "conductivity_over_relaxation_time_1e18_per_ohm_m_s": {"300 K": [0.012, 0.12, 1.2, 11], "600 K": [0.0089, 0.089, 0.88, 7.8], "900 K": [0.0062, 0.062, 0.61, 5.5]}, "conductivity_over_relaxation_time_by_axis_1e18_per_ohm_m_s": {"a": {"300 K": [0.012, 0.12, 1.2, 11], "600 K": [0.009, 0.09, 0.89, 7.8], "900 K": [0.0062, 0.062, 0.62, 5.6]}, "c": {"300 K": [0.012, 0.12, 1.1, 10], "600 K": [0.0087, 0.087, 0.86, 7.7], "900 K": [0.0061, 0.061, 0.6, 5.4]}}, "fermi_level_above_the_conduction_band_bottom_eV": {"300 K": [-0.14, -0.08, -0.02, 0.07], "600 K": [-0.35, -0.23, -0.11, 0.03], "900 K": [-0.58, -0.4, -0.22, -0.03]}, "conductivity_mass_in_electron_masses": {"300 K": [2.3, 2.3, 2.4, 2.6], "600 K": [3.2, 3.2, 3.2, 3.6], "900 K": [4.6, 4.6, 4.6, 5.1]}, "seebeck_mass_in_electron_masses": {"300 K": [4.4, 4.4, 4.4, 4.2], "600 K": [3.9, 3.9, 3.9, 3.7], "900 K": [3.7, 3.7, 3.6, 3.5]}, "highest_power_factor_over_relaxation_time_1e10_W_per_m_K2_s": {"300 K": 15, "600 K": 23, "900 K": 24}, "doping_at_that_power_factor_per_cm3": {"300 K": 5e+20, "600 K": 8e+20, "900 K": 1e+21}, "seebeck_coefficient_at_that_power_factor_microvolt_per_K": {"300 K": -157, "600 K": -186, "900 K": -210}, "gap_of_these_bands_eV": 5.04}, "ground_state": {"method": "r²SCAN", "program": "dft", "energy_above_hull_meV_per_atom": 2, "magnetic_order": "none"}, "notes_on_the_results": {"notes": ["The bands are r²SCAN's, corrected by a fit to HSE06's own levels at 37 k-points. Near the edges the fit misses a point that is left out of it by about 5 meV, on average.", "The bands have a gap of 5.04 eV, against a gap of 3.87 eV in r²SCAN with spin–orbit coupling.", "Within 0.3 eV of their bottom, the conduction bands have minima at the zone-boundary point k = (0.5, 0, 0.5) (3 valleys) and at the zone-boundary point k = (0, 0, 1.5) (one valley, 0.21 eV higher). Here k is in the reciprocal axes of the conventional cell. Valleys with a barrier of under 15 meV between them count as one.", "The highest power factor is sought among the dopings of 10¹⁷ to 10²¹ per cm³ that give the coefficient the carriers' own sign, and leave the Fermi level within 0.5 eV of the gap. At 900 K it is still rising at one of those limits."]}, "run_times": {"this_property": ["r²SCAN+SOC single point with band energies, 3 runs (13 atoms, 4×4×4 k-mesh): from 9 s (bands at 24 k-points) to 29 s (bands at 121 k-points) on 16 vCPUs (AMD EPYC), summing to 55 s.", "r²SCAN+SOC single point with band energies (13 atoms, 4×4×4 k-mesh, bands at 5 k-points): 16 s on 4 vCPUs (AMD EPYC).", "Gaussian-process model of a hybrid's correction to the bands, 3 runs: 1 to 2 s each on 4 vCPUs (AMD EPYC), summing to 5 s.", "HSE06+SOC single point with band energies, 2 runs (13 atoms, 25 k-points, light settings): 69 s (bands at 18 k-points) and 72 s (bands at 14 k-points) on 16 vCPUs (AMD EPYC).", "BoltzTraP2, band interpolation and Boltzmann transport (13 atoms, 11 bands, 131 irreducible k-points): 6 s on 4 vCPUs (AMD EPYC).", "BoltzTraP2, band interpolation and search for valleys (13 atoms, 11 bands, 131 irreducible k-points): 3 s on 4 vCPUs (AMD EPYC).", "Together these used 54 vCPU-minutes."]}}